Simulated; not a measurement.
{"formula": "ZrTi2Ta", "space_group": "P4/mmm", "property": "optical response and colour of a metal", "method": {"name": "r²SCAN", "program": "dft", "known_error": "In our tests on 21 metals, its reflectance near 633 nm missed the measured one by 4 percentage points in the median, but by 19 to 28 in copper, TiN and AuAl₂, and in an earlier test by 38 in VN."}, "notes": ["The spectrum is that of independent particles, without local fields or spin–orbit coupling. The free electrons' damping isn't calculated, but taken as 0.1 eV. The transitions between bands are smeared by 0.1 eV, and their lifetimes, which would smooth peaks and dips, are left out.", "A reflectance is a flat surface's at normal incidence, and the colour is that of its mirror reflection in daylight. They and ε are means over polarisations. The film is free-standing and has that mean ε, and the sunlight is AM1.5G. The sphere is far smaller than the wavelength, and a value for a range is a mean over photon energy. The dip is the lowest clear local minimum from 390 to 750 nm, and its place is only rough.", "These are the figures of the magnetic order that is given, and can change much with that order. The plasma energy and colour can be far off if the moments are false.", "The lowest plasmon is taken as the first energy at which ε₁ rises through zero with an ε₂ under 2, or under 5 if that zero is sharp. The strongest peak of energy loss can lie far higher. Over 8 eV ε₁ often grazes zero, so the plasmon can be many eV wide, and another zero could have counted. Its energy hasn't been tested against measurement.", "The remaining notes are on the crystal's structure and ground state.", "r²SCAN can give a metal moments that are too large, or that the real one lacks, and can choose the wrong order."], "values": {"unscreened_plasma_energy_of_free_electrons_eV": 3.62, "least_unscreened_plasma_energy_over_polarisations_eV": 3.18, "polarisation_of_plasmon_and_onset": "across c", "lowest_plasmon_eV": 17.73, "interband_onset_eV": null, "reflectance_percent": {"450 nm": 46, "550 nm": 46, "633 nm": 51, "650 nm": 53}, "permittivity_at_633_nm": {"ε1": -2.4, "ε2": 14}, "dip_in_reflectance": {"wavelength_nm": 510, "reflectance_percent": 45}, "interband_ε2": {"0.5 eV": 72, "0.75 eV": 49, "1 eV": 57, "1.25 eV": 36, "1.5 eV": 26, "2 eV": 13, "3 eV": 15, "5 eV": 13}, "plasmonic_quality_−ε1/ε2_at_633_nm": 0.17, "colour_CIELAB": {"L*": 74, "a*": 3, "b*": 1, "C*": 3}, "sunlight_absorbed_by_an_opaque_piece_percent": 41, "daylight_through_a_10_nm_film_percent": 31, "width_of_hyperbolic_range_eV": 0.0, "absorption_of_a_small_sphere_in_water_um2_per_um3": {"400 to 700 nm": 16, "700 to 1350 nm": 4.7}, "mean_interband_ε2_from_800_to_2500_nm": 46}, "structure": {"cell": {"a": 3.375, "c": 6.761}, "sites": [["Zr", "1a", 0, 0, 0], ["Ti", "2h", 0.5, 0.5, 0.277], ["Ta", "1b", 0, 0, 0.5]], "relaxed_in": "r²SCAN", "starting_structure": "a calculated one from the Alexandria database"}, "ground_state": {"method": "r²SCAN", "program": "dft", "energy_above_hull_meV_per_atom": 57, "magnetic_order": "antiferromagnetic"}, "notes_on_the_results": {"notes": ["The free electrons' plasma energy is 3.62 eV (3.8 across c and 3.2 along c). The plasmon is given for light polarised across c, where the crystal conducts best. That polarisation's ε₁ first rises through zero at 0.79 eV, but with an ε₂ of 51 that is too damped to count as a plasmon. The lowest zero that is sharp, or has little loss, is the plasmon at 17.73 eV.", "Up to 8 eV, the mean ε₂ of the transitions between bands has a local peak of 4.4 at 7.7 eV. For light polarised across c, the ε₂ of the transitions between bands is already over 1 at 0.3 eV, the lowest energy that is looked at, so no onset is given. A clear window, in which it stays under 1 just above the plasmon, is looked for only where the plasmon lies under 5 eV.", "At 633 nm, depending on the polarisation, it reflects 48% across c and 57% along c, a contrast of 9 points.", "The absorption of a small sphere of it in water has no strong, clear peak between 0.5 and 5 eV, but rises to 40 μm² per μm³ by 5 eV. The sphere's plasmon needs ε₁ near −3.5 and a small ε₂.", "From 3.59 eV to 4.14 eV, ε₁ is negative for one polarisation and positive for another, and that is the widest of several such stretches. But to count as hyperbolic it has to be larger in size than ε₂ in both, and no such range is 0.05 eV wide. Within that stretch it comes nearest at 3.98 eV, where ε is 1.4 + 16i across c and −1.2 + 14i along c."]}, "run_times": {"this_property": ["r²SCAN single point with independent-particle optics (8 atoms, 576 k-points, 135 bands, k·p interpolation between the k-points, spin-polarised): 3.0 min on 4 vCPUs (AMD EPYC)."]}}